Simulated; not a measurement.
{"reaction": "Ir(Me-amd)(C2H4)2 → Ir(C2H4)2 + Me-amd", "what": "Loss of Me-amd from (N,N'-dimethylacetamidinato)bis(ethylene)iridium as a radical, in the gas", "ligands": {"Me-amd": "N,N'-dimethylacetamidinato", "C2H4": "ethylene"}, "about": "Each species is calculated as one uncharged molecule in vacuum, in its lowest form found, whatever its form in a real solid, liquid or vapour. Molecules are chosen to fill series, and some have never been made.", "series": ["Loss of X from Ir(C2H4)2X as a radical, in the gas"], "method": {"program": "The DFT code, in Gaussian basis sets, with all electrons and scalar relativity (X2C).", "structures": "Shapes, conformers and spins were searched with the learned potential OrbMol-v2. The lowest few of each spin were then relaxed in PBE0-D3(BJ), which also gave the harmonic vibrations. That used x2c-TZVPPall on C and H, and the energies' basis on other atoms.", "energies": "Single points on those structures, each with a search for lower electronic states, in x2c-TZVPPall (quadruple zeta from K on) with added diffuse functions, and with no counterpoise correction. Open shells are unrestricted, and so is a singlet where that lowers it. Each species has the spin that is lowest in ωB97M-V, which is the main method. ωB97M(2) is a double hybrid. Its second-order term can fail badly for a partly filled d shell, above all in the first row.", "CCSD(T)": "On restricted Hartree–Fock orbitals, in x2c-TZVPPall, plus MP2's change on going to x2c-QZVPPall with added diffuse functions. Hf to Hg instead have cc-pwCVTZ-PP and cc-pwCVQZ-PP, with core potentials. The valence is correlated, with any shells just under it, and the rest is frozen. It isn't extrapolated to a complete basis. Where CCSD(T)'s reference wasn't Hartree–Fock's lowest determinant, both runs of MP2 kept that reference, by maximum overlap. ", "thermal_terms": "An ideal gas at 1 bar, of rigid rotors with PBE0-D3(BJ)'s unscaled harmonic vibrations. The entropy of modes under about 100 cm⁻¹ is damped by Grimme's formula. Only one conformer counts, so entropies and free energies of floppy molecules are rough. All the methods share these terms, and the spin–orbit shift.", "charges_and_bond_orders": "Intrinsic charges and spin populations come from the DFT code's own form of intrinsic atomic orbitals, and bond orders are Wiberg–Mayer indices in similar orbitals.", "spin_orbit_coupling": "Its shift is that of self-consistent two-component PBE0, in a triple-zeta basis with spin–orbit core potentials on heavy atoms. A light degenerate radical has its first-order lowering instead, and a free F, Cl or Br atom has its hydride's shift plus that lowering (an atom's from the DFT code's built-in PBE atom)."}, "check_against_measurements": "This reaction counts as unchecked, as the check had too few cases like it. On 30 measured transition metals' bond enthalpies (nearly all to F, Cl or methyl, and none of them to Zr or Hf), ωB97M-V is off by a mean of 18 kJ/mol (4.8%), and passes the marks that were set beforehand.", "check_of_the_search": "Of 139 random reactions that were searched again, with 2.5 times the effort and other random starts, 0 of 263 species and 2 of 32 saddles came out over 4 kJ/mol lower. The largest fall in a barrier was 41 kJ/mol (13%). The reaction enthalpies moved by a mean of 0.1 kJ/mol (0.04%). That leaves out 1 whose repeat hadn't ended.", "doubts": ["Some of these results are doubtful; see the notes after them."], "products_less_reactants": {"enthalpy_at_298_K_kJ_per_mol": {"ωB97M-V": 322.8, "PBE0-D3(BJ)": 324.6, "r²SCAN-D4": 318.5, "ωB97M(2)": 364.0, "CCSD(T)": 350.0}, "agreement": "The 5 values agree on its sign. They span 45 kJ/mol, or 14% of ωB97M-V's.", "its_parts_kJ_per_mol": {"ωB97M-V electronic energy": 363.7, "spin–orbit shift": -25.2, "PBE0-D3(BJ) zero-point energy": -16.9, "heating to 298 K": 1.2}, "PBE0-D3(BJ)_entropy_at_298_K_J_per_mol_K": 190, "ωB97M-V_Gibbs_energy_at_1_bar_kJ_per_mol": {"298 K": 266, "500 K": 225, "700 K": 184}, "D3(BJ)_dispersion's_part_of_PBE0's_value_kJ_per_mol": 26.0}, "the_broken_bond_in_PBE0-D3(BJ)": {"ligand": "Me-amd", "binds": "by 2 of its 2 possible donor atoms", "distances_Å": {"Ir–N": [2.064, 2.071]}, "sum_of_those_bonds'_orders": 0.88, "ligand's_intrinsic_charge_e": -0.32, "ligand's_Bader_charge_e": -0.42, "electronic_energy_to_part_the_unrelaxed_fragments_kJ_per_mol": 509, "their_relaxation_afterwards_kJ_per_mol": {"the rest": -112, "the ligand": -33}}, "ceilings_on_the_rate": {"method": "A rough ceiling, as no path was searched: the equilibrium constant, times the rate at which the two products would rejoin if every collision of hard spheres 5 Å across did so, and at most kT/h. A barrier to rejoining, a change of spin or the need to line up makes the real rate lower, perhaps by powers of ten. It's the forward rate alone, in the high-pressure limit, so a small molecule at a reactor's pressure can be far slower, and a surface far faster. The rates aren't checked against measurements, and an error of 10 kJ/mol changes one 8-fold at 300 °C. The methods share their entropies, whose error can be tenfold too, and isn't in the spread.", "200 °C": {"log10_of_the_rate_per_s": {"ωB97M-V": -15.8, "PBE0-D3(BJ)": -16.0, "r²SCAN-D4": -15.3, "ωB97M(2)": -20.3, "CCSD(T)": -18.8}, "spread_across_methods_in_powers_of_ten": 5.0, "in_ωB97M-V": {"set_by": "the products' parting", "ΔH_kJ_per_mol": 322, "log10_of_the_prefactor_of_exp(−ΔH/RT)_per_s": 19.8}}, "300 °C": {"log10_of_the_rate_per_s": {"ωB97M-V": -9.5, "PBE0-D3(BJ)": -9.7, "r²SCAN-D4": -9.1, "ωB97M(2)": -13.3, "CCSD(T)": -12.0}, "spread_across_methods_in_powers_of_ten": 4.1, "in_ωB97M-V": {"set_by": "the products' parting", "ΔH_kJ_per_mol": 321, "log10_of_the_prefactor_of_exp(−ΔH/RT)_per_s": 19.8}}, "400 °C": {"log10_of_the_rate_per_s": {"ωB97M-V": -5.1, "PBE0-D3(BJ)": -5.3, "r²SCAN-D4": -4.8, "ωB97M(2)": -8.3, "CCSD(T)": -7.2}, "spread_across_methods_in_powers_of_ten": 3.5, "in_ωB97M-V": {"set_by": "the products' parting", "ΔH_kJ_per_mol": 321, "log10_of_the_prefactor_of_exp(−ΔH/RT)_per_s": 19.8}}}, "species": [{"species": "Ir(Me-amd)(C2H4)2", "name": "(N,N'-dimethylacetamidinato)bis(ethylene)iridium", "formula": "C8H17IrN2", "spin": "singlet", "spins_tried": ["singlet", "triplet"], "starts_relaxed": {"by the learned potential": 38, "by DFT, until clearly higher": 2}, "in_PBE0-D3(BJ)": {"bonds_to_the_centre": [{"ligand": "Me-amd", "count": 1, "binds": "by 2 of its 2 possible donor atoms", "distances_Å": {"Ir–N": [2.064, 2.071]}, "sum_of_those_bonds'_orders": 0.88, "ligand's_intrinsic_charge_e": -0.32}, {"ligand": "C2H4", "count": 2, "binds": "by 2 of its 2 possible donor atoms", "distances_Å": {"Ir–C": [2.095, 2.096]}, "sum_of_those_bonds'_orders": 1.22, "ligand's_intrinsic_charge_e": -0.2}], "angles_degrees": {"C2H4–Ir–C2H4": [95], "C2H4–Ir–N": [101, 164, 165], "N–Ir–N": [64]}, "centre's_charge_e": {"intrinsic": 0.72, "Bader": 0.75}, "dipole_moment_D": 3.35, "highest_filled_level_eV": -5.46, "orbital_gap_eV": 4.57, "zero_point_energy_kJ_per_mol": 631.6, "entropy_at_298_K_J_per_mol_K": 510, "strongest_harmonic_infrared_bands_[cm⁻¹,km/mol]": [[1271, 96], [1430, 94], [1568, 102], [1581, 172], [2996, 198]], "atoms_Å": "Ir 0.000 0.000 0.000; C -1.514 -0.171 -2.899; N -1.439 0.073 -1.487; C -2.077 1.057 -0.869; C -3.083 1.965 -1.489; N -1.671 1.146 0.393; C -2.076 2.196 1.278; H -2.537 -0.389 -3.223; H -0.910 -1.047 -3.136; H -1.134 0.663 -3.503; H -2.692 2.984 -1.526; H -3.990 1.988 -0.882; H -3.340 1.652 -2.498; H -3.164 2.318 1.298; H -1.634 3.168 1.020; H -1.759 1.950 2.292; C 0.944 -1.751 -0.658; C 1.717 -0.631 -1.023; H 1.273 -2.409 0.139; H 0.310 -2.238 -1.395; H 1.707 -0.265 -2.046; H 2.646 -0.428 -0.497; C 1.253 0.898 1.412; C 0.846 -0.365 1.886; H 2.272 1.049 1.072; H 0.780 1.798 1.798; H 0.065 -0.448 2.637; H 1.559 -1.184 1.903"}}, {"species": "Ir(C2H4)2", "name": "bis(ethylene)iridium", "formula": "C4H8Ir", "spin": "doublet", "⟨S²⟩_in_ωB97M-V": 0.757, "starts_relaxed": {"by the learned potential": 32, "by DFT, until clearly higher": 2}, "in_PBE0-D3(BJ)": {"bonds_to_the_centre": [{"ligand": "C2H4", "count": 2, "binds": "by 2 of its 2 possible donor atoms", "distances_Å": {"Ir–C": [2.107, 2.108]}, "sum_of_those_bonds'_orders": 1.17, "ligand's_intrinsic_charge_e": -0.2}], "angles_degrees": {"C2H4–Ir–C2H4": [180]}, "centre's_charge_e": {"intrinsic": 0.39, "Bader": 0.28}, "centre's_intrinsic_spin_population": 1.07, "dipole_moment_D": 0.01, "highest_filled_level_eV": -5.71, "orbital_gap_eV": 3.22, "zero_point_energy_kJ_per_mol": 280.6, "entropy_at_298_K_J_per_mol_K": 338, "strongest_harmonic_infrared_bands_[cm⁻¹,km/mol]": [[430, 32], [969, 14], [1255, 56], [1441, 12], [1532, 20]], "atoms_Å": "Ir 0.000 0.000 0.000; C -0.704 1.294 1.506; C 0.026 0.254 2.092; H -1.790 1.285 1.516; H -0.265 2.279 1.379; H -0.479 -0.583 2.565; H 1.046 0.413 2.430; C -0.250 -1.159 -1.742; C 0.920 -0.398 -1.855; H -0.205 -2.213 -1.486; H -1.159 -0.859 -2.254; H 0.939 0.506 -2.455; H 1.894 -0.849 -1.690"}}, {"species": "Me-amd", "name": "the neutral radical of the N,N'-dimethylacetamidinato ligand", "formula": "C4H9N2", "smiles": "C[N]C(C)=NC", "spin": "doublet", "⟨S²⟩_in_ωB97M-V": 0.786}], "notes_on_the_results": {"doubts": ["ωB97M-V's reaction energy is 27 kJ/mol below CCSD(T)'s 391 (both electronic), so the main value is unsure.", "The reaction energy by ωB97M(2) lies 39 kJ/mol outside the range of ωB97M-V, PBE0-D3(BJ) and r²SCAN-D4. Either side may be wrong, as where one determinant describes a species badly.", "The DFT code warned of Me-amd in CCSD(T) (reference not lowest), so that method's value is less sure."]}, "run_times": ["search over shapes, conformers and spins, with the learned potential OrbMol-v2, 3 runs (13 to 28 atoms): 58 to 401 s each on 4 vCPUs (AMD EPYC).", "PBE0-D3(BJ) relaxations and vibrations, in the DFT code (28 atoms): 316 s on 16 vCPUs (AMD EPYC).", "single points in four functionals, with PBE0's charges and bond orders, in the DFT code (28 atoms): 344 s on 16 vCPUs (AMD EPYC).", "PBE0-D3(BJ) relaxations and vibrations, in the DFT code (13 atoms): 296 s on 8 vCPUs (AMD EPYC).", "single points in four functionals, with PBE0's charges and bond orders, in the DFT code (13 atoms): 236 s on 8 vCPUs (AMD EPYC).", "PBE0-D3(BJ) relaxations and vibrations, in the DFT code (15 atoms): 69 s on 4 vCPUs (AMD EPYC).", "single points in four functionals, with PBE0's charges and bond orders, in the DFT code (15 atoms): 68 s on 4 vCPUs (AMD EPYC).", "PBE0 single points without and with spin–orbit coupling, in the DFT code (28 atoms): 25 s on 8 vCPUs (AMD EPYC).", "CCSD(T) in a triple-zeta basis, and MP2 in a quadruple-zeta one, in the DFT code (28 atoms): 55 s on one H200.", "PBE0 single points without and with spin–orbit coupling, in the DFT code, 2 runs (13 to 15 atoms): 29 to 52 s each on 4 vCPUs (AMD EPYC).", "CCSD(T) in a triple-zeta basis, and MP2 in a quadruple-zeta one, in the DFT code, 3 runs (13 to 15 atoms): 464 to 927 s each on 16 vCPUs (AMD EPYC).", "PBE0-D3(BJ) single points of the two unrelaxed fragments, in the DFT code (13 atoms): 12 s on 8 vCPUs (AMD EPYC)."]}